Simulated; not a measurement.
{"formula": "LaYAuSi3", "space_group": "Fmmm", "property": "orbital make-up of the electronic states", "method": {"name": "r²SCAN, with Löwdin's projections of the states", "program": "our DFT code", "known_error": "In our tests on 61 crystals, our DFT code and VASP agreed within 0.05 eV on a centre and 1 point on a share nine times in ten, but another choice of orbitals often changes a share by 10 to 60% of itself, and typically moves a centre by 0.1 eV, or by 0.3 for an early metal's d and 0.7 for a metal's p."}, "notes": ["Our DFT code projects the states on free atoms' orbitals, made orthogonal by Löwdin's method, and our own script averages over energy, so counts and shares are approximate.", "A shell's centre is the mean energy of the middle 80% of its filled states, over all its element's atoms, and its marks are the means around their 10% and 90% points. Its count includes its share of the bonds, so a formally empty shell has one too.", "Energies are from the Fermi level, and states are counted down to −12 eV, or −17 for La 5d, Y 4d and Si 3p. A shell may have gaps between its marks, so its centre is a mean and needn't be a level. Weight in a distant band can pull a mark far out, and the centre too.", "Densities of states are of both spins, and are converged to about 5%, except beside narrow peaks and in dips. Those at the Fermi level are averaged over about 0.1 eV, so beside a steep edge they take in its tail.", "The rest of the states lies in shells that aren't named, such as most elements' outer s, or in no orbital, as between the atoms. Most metals' empty p shells aren't projected on, so their neighbours' counts and shares take in part of that weight.", "The d shells of La and Y are wide enough to take in part of the neighbours' states, so their weight in the filled states and at the Fermi level can be too high.", "The f shell of La is empty in the free atom, so its count is mixed in from other states, and its weight in the filled states and at the Fermi level depends much on the projection.", "These states are calculated without spin–orbit coupling, which would split Au 5d."], "structure": {"cell": {"a": 8.282, "b": 8.627, "c": 14.253}, "sites": [["La", "8f", 0.25, 0.25, 0.25], ["Y", "8h", 0, 0.2416, 0], ["Au", "8i", 0, 0, 0.3373], ["Si", "8i", 0, 0, 0.1634], ["Si", "16n", 0.2455, 0, 0.0811]], "relaxed_in": "r²SCAN", "starting_structure": "a calculated one from the Open Quantum Materials Database"}, "values": {"filled_shells": {"La 5d": {"electrons_per_atom": 2.4, "centre_eV": -2.59, "lower_mark_eV": -7.7, "upper_mark_eV": -0.3}, "La 4f": {"electrons_per_atom": 0.2, "centre_eV": -2.51, "lower_mark_eV": -6.5, "upper_mark_eV": -0.3}, "Y 4d": {"electrons_per_atom": 2.1, "centre_eV": -2.45, "lower_mark_eV": -7.9, "upper_mark_eV": -0.4}, "Au 5d": {"electrons_per_atom": 9.5, "centre_eV": -5.95, "lower_mark_eV": -7.2, "upper_mark_eV": -4.4}, "Si 3p": {"electrons_per_atom": 3.0, "centre_eV": -3.8, "lower_mark_eV": -7.8, "upper_mark_eV": -1.3}}, "states_at_the_fermi_level_per_eV_per_atom": 0.34, "mean_states_per_eV_per_atom_in_ranges_from_the_fermi_level": {"−1.5 to 0 eV": 0.36, "−0.3 to 0 eV": 0.32, "0 to 0.3 eV": 0.34, "0 to 1.5 eV": 0.48}, "shares_at_the_fermi_level_percent": {"La 5d": 39, "Y 4d": 27, "Si 3p": 15, "Au 5d": 4, "La 4f": 3, "the rest": 12}, "states_at_the_fermi_level_per_eV_per_atom_of_its_element": {"La 5d": 0.8, "La 4f": 0.063, "Y 4d": 0.55, "Au 5d": 0.078, "Si 3p": 0.099}}, "ground_state": {"method": "r²SCAN", "program": "our DFT code", "energy_above_hull_meV_per_atom": 23, "magnetic_order": "none"}, "notes_on_the_results": {"notes": ["Within 1.5 eV of the Fermi level the density of states, per eV and atom and averaged over about 0.1 eV, is highest (0.79) at +1.25 eV. Within 1.5 eV of the Fermi level it is lowest (0.16) at +0.60 eV."]}, "run_times": {"this_property": ["Our DFT code, r²SCAN single point with density of states (12 atoms, 7×7×7 k-mesh, 12×12×12 k-mesh for the density of states): 46 s on 16 vCPUs (Intel Xeon)."]}}